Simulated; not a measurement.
{"material": "C2/m Ni₃Sn₄(001) on Pm-3m TiRe(100)", "family": "joints between two conductors", "design": {"substrate": "TiRe", "film": "Ni3Sn4", "fit": 1}, "method": "One abrupt interface between two stoichiometric slabs in vacuum, at 0 K, with the film strained to the substrate. Indices are on the axes of each space group's standard setting. Each crystal was relaxed beforehand in r²SCAN+rVV10 in VASP. The learned potential PET-MAD ranked its faces and endings, and with D3 chose the arrangement, and but for magnetic metals and some other magnets set the film's thinning and inner displacements and each slab's far face, which DFT holds as they are. r²SCAN+rVV10 in our DFT code (PAW, 480 eV, dipole correction) relaxed up to 6 Å on each side of the interface, and the same atoms of each slab alone, for up to three pairs of endings. The values are those of the pair with the highest work of separation less the cost of its two cuts, which is the potential's less what the bare slabs gain in DFT.", "check_against_measurements": {"summary": "The works were compared with published values for 30 pairs. The 6 pairs of solid elements, whose values rest on estimated surface energies, were 0.27 J/m² off (root mean square), but the 24 of a metal on a carbide, nitride or boride, mostly measured as liquid drops and then raised by 28% (the median by which the solid metals' calculated surface energies exceed their liquids' measured surface tensions), were 1.3 J/m² too high on average, and their differences hardly beat predicting none (1.15 against 1.26 J/m²). The work functions of 41 faces, nearly all of elements, were 0.31 eV off, and 0.11 eV too low on average. Works between other compounds, and the distance, are unchecked. About a fifth of the library was added after this comparison: most of its magnets, ordered alloys and semimetals, every crystal of over 24 atoms, and those with Pr, Nd or a noble gas.", "properties": {"work of separation": {"bar": "missed, with an error in a change of 1.18 J/m², against a bar of 0.45 and 1.44 for predicting no change", "least_change_taken_as_resolved": "1.45 J/m²"}, "contact potential": {"bar": "missed, with an error in a change of 0.41 eV, against a bar of 0.30 and 0.82 for predicting no change", "least_change_taken_as_resolved": "0.45 eV"}}}, "warnings": ["Nothing tests how far the two crystals would react in time, or whether this interface could be grown. Other faces, endings or oxygen contents can give very different values."], "substrate": {"formula": "TiRe", "space_group": "Pm-3m", "lattice_lengths_A": [3.097, 3.097, 3.097], "face": "(100)", "cells_in_the_ending": 1, "outer_planes_before_relaxing": "Re, Ti at 1.5 Å", "on_the_relaxed_bare_face": "each element's outermost atom lies at a depth of 0.0 Å for Re and 1.3 Å for Ti", "bare_work_function_eV": 4.7}, "film": {"formula": "Ni3Sn4", "space_group": "C2/m", "lattice_lengths_A": [12.135, 4.041, 5.201], "face": "(001)", "cells_in_the_ending": 1, "outer_planes_before_relaxing": "NiSn, Sn at 0.7 Å, Ni at 1.7 Å, Sn at 2.6 Å", "on_the_relaxed_bare_face": "each element's outermost atom lies at a depth of 0.0 Å for Sn and 0.1 Å for Ni", "note": "The lattice lengths are the unstrained crystal's, and the bare levels the strained film's.", "bare_work_function_eV": 4.42}, "fit": "3 cells of Ni₃Sn₄(001) on 8 of TiRe(100), with [130] along [011], in 76.7 Å² and 127 atoms; the film is strained by +2.2% and +2.1% in the plane and −1.5% along its normal", "values": {"work_of_separation_J_per_m2": 3.66, "shortest_distance_across_A": 2.36, "contact_potential_eV": -0.28}, "standard_errors": {}, "definitions": {"work_of_separation_J_per_m2": "The energy to part the interface into two relaxed slabs, with the film still strained.", "shortest_distance_across_A": "The shortest distance between an atom of the substrate and one of the film.", "contact_potential_eV": "The film's work function less the substrate's, on the bare faces that join."}, "search": ["the learned potential PET-MAD, with D3's dispersion, relaxed 32 placings of 2 pairs of endings, and has a work of separation of 3.69 J/m² for this one", "TiRe ends, before relaxing and in one cell of its face, in Re, Ti at 1.5 Å", "Ni₃Sn₄ ends, before relaxing and in one cell of its face, in NiSn, Sn at 0.7 Å, Ni at 1.7 Å, Sn at 2.6 Å"], "other_endings": ["in the same DFT with TiRe ending in Ti, Re at 1.5 Å, which ranks 1.28 J/m² behind: contact potential +0.92 eV and work of separation 2.67 J/m², with a bare work function of 3.51 eV for TiRe and Ni–Ti nearest across (its joined cell's furthest atom, of Ni, moved 1.94 Å; less sure, for a rearranged joined cell)"], "bonding": "shortest distance across 2.36 Å (Ni–Re, the film's atom first); contacts within 1.17 times their covalent radii and 0.7 Å of both atoms' shortest: Ni–Re 5.2 per nm² at 2.36–2.51 Å, Sn–Re 20.9 per nm² at 2.63–3.20 Å, Sn–Ti 1.3 per nm² at 3.29 Å", "structure": {"cell_A": [[6.194, 6.194, 0.0], [-6.194, 6.194, 0.0], [0.0, 0.0, 40.32]], "symbols": "Ti Re Ti Re Ti Re Ti Re Ti Re Ti Re Ti Re Ti Re Ti Re Ti Re Ti Re Ti Re Ti Re Ti Re Ti Re Ti Re Ti Re Ti Re Ti Re Ti Re Ti Re Ti Re Ti Re Ti Re Ti Re Ti Re Ti Re Ti Re Ti Re Ti Re Ti Re Ti Re Ni Sn Sn Ni Sn Sn Ni Ni Sn Sn Ni Sn Sn Ni Ni Sn Sn Ni Sn Sn Ni Ni Sn Sn Ni Sn Sn Ni Ni Sn Sn Ni Sn Sn Ni Ni Sn Sn Ni Sn Sn Ni Ni Sn Sn Ni Sn Sn Ni Ni Sn Sn Ni Sn Sn Ni Ni Sn Sn Ni Sn Sn Ni", "substrate_atoms": 64, "positions_from_the_learned_potential_A": [[-3.09, 3.1, 7.39], [-1.55, 4.65, 8.75], [-3.09, 3.1, 10.39], [-1.55, 4.65, 11.92], [-3.1, 3.11, 13.45], [-1.53, 4.65, 15.06], [3.1, 9.28, 16.45], [-1.87, 4.8, 18.18], [-3.09, 6.19, 7.39], [-1.55, 7.74, 8.75], [-3.09, 6.2, 10.39], [-1.55, 7.74, 11.92], [-3.11, 6.19, 13.46], [-1.54, 7.74, 15.06], [-3.17, 6.19, 16.45], [-1.87, 7.58, 18.17], [-6.19, 6.19, 7.39], [-4.65, 7.74, 8.75], [0.0, 0.0, 10.39], [-4.64, 7.74, 11.92], [-6.18, 6.19, 13.49], [1.51, 1.57, 15.07], [-6.12, 6.19, 16.68], [-4.38, 7.93, 18.29], [0.0, 3.1, 7.39], [1.55, 4.65, 8.75], [0.0, 3.1, 10.39], [1.55, 4.65, 11.92], [0.0, 3.1, 13.49], [1.5, 4.62, 15.02], [-0.01, 3.13, 16.74], [1.9, 4.91, 18.0], [0.0, 6.19, 7.39], [1.55, 7.74, 8.75], [0.0, 6.2, 10.39], [1.55, 7.74, 11.92], [-0.01, 6.19, 13.47], [1.5, 7.76, 15.02], [-0.02, 6.19, 16.56], [1.89, 7.48, 18.0], [0.0, 9.29, 7.39], [1.55, 10.84, 8.75], [0.0, 9.29, 10.39], [-4.64, 4.65, 11.92], [0.0, 9.29, 13.49], [1.51, 10.81, 15.07], [-0.01, 9.26, 16.74], [-4.38, 4.46, 18.29], [-3.09, 9.29, 7.39], [-1.55, 10.84, 8.75], [3.1, 3.1, 10.39], [-1.55, 10.84, 11.92], [-3.1, 9.28, 13.45], [-1.47, 10.8, 15.02], [3.1, 3.1, 16.45], [4.36, 4.86, 18.06], [3.1, 6.19, 7.39], [4.65, 7.74, 8.75], [3.1, 6.2, 10.39], [-1.55, 1.55, 11.92], [3.1, 6.19, 13.38], [-1.47, 1.59, 15.02], [3.17, 6.19, 16.17], [4.35, 7.53, 18.06], [0.45, 10.37, 32.88], [5.09, 6.24, 32.93], [2.07, 4.17, 32.51], [-1.77, 10.37, 31.49], [0.66, 10.37, 30.45], [3.94, 6.24, 29.95], [2.26, 4.18, 29.78], [1.84, 6.24, 28.17], [-6.08, 6.24, 28.06], [3.43, 4.17, 27.44], [-0.38, 10.35, 26.51], [2.0, 6.2, 25.58], [5.33, 6.2, 24.95], [3.6, 4.13, 24.85], [3.16, 6.2, 23.17], [1.5, 4.12, 23.08], [-1.37, 10.37, 22.63], [1.0, 10.37, 21.54], [3.32, 6.2, 20.5], [-5.82, 6.2, 19.91], [-1.16, 10.3, 20.18], [0.45, 2.11, 32.88], [-1.1, 4.18, 32.93], [2.07, 8.3, 32.51], [-1.77, 2.11, 31.49], [0.66, 2.11, 30.45], [-2.26, 4.17, 29.95], [2.26, 8.3, 29.78], [1.84, 10.37, 28.17], [0.12, 4.18, 28.06], [3.43, 8.3, 27.44], [-0.38, 2.09, 26.51], [2.0, 10.33, 25.58], [-0.87, 4.13, 24.95], [3.6, 8.26, 24.85], [-3.0, 4.14, 23.23], [1.5, 8.28, 23.08], [-1.37, 2.03, 22.63], [1.0, 2.02, 21.53], [-2.81, 4.09, 20.68], [0.43, 4.02, 20.01], [-1.17, 2.11, 20.17], [0.45, 6.24, 32.88], [-1.1, 8.31, 32.93], [-4.13, 6.24, 32.51], [-1.77, 6.24, 31.49], [0.66, 6.24, 30.45], [-2.26, 8.3, 29.95], [-3.93, 6.24, 29.78], [1.84, 2.11, 28.17], [0.12, 8.3, 28.06], [-2.76, 6.23, 27.44], [-0.38, 6.22, 26.51], [2.0, 2.07, 25.58], [-0.87, 8.26, 24.95], [-2.59, 6.2, 24.85], [-3.0, 8.26, 23.23], [-4.67, 6.2, 23.08], [-1.38, 6.2, 22.58], [1.01, 6.2, 21.56], [-2.8, 8.32, 20.68], [0.42, 8.38, 20.02], [-1.06, 6.2, 20.09]], "relaxed_positions_A": [[-3.09, 3.1, 7.39], [-1.55, 4.65, 8.75], [-3.09, 3.1, 10.39], [-1.55, 4.65, 11.92], [-3.09, 3.1, 13.47], [-1.54, 4.64, 15.06], [3.09, 9.28, 16.49], [-1.84, 4.88, 18.17], [-3.09, 6.19, 7.39], [-1.55, 7.74, 8.75], [-3.09, 6.2, 10.39], [-1.55, 7.74, 11.92], [-3.1, 6.19, 13.47], [-1.54, 7.75, 15.06], [-3.18, 6.19, 16.42], [-1.84, 7.51, 18.17], [-6.19, 6.19, 7.39], [-4.65, 7.74, 8.75], [0.0, 0.0, 10.39], [-4.64, 7.74, 11.92], [-6.18, 6.19, 13.48], [1.52, 1.58, 15.05], [-6.11, 6.19, 16.65], [-4.38, 7.88, 18.27], [0.0, 3.1, 7.39], [1.55, 4.65, 8.75], [0.0, 3.1, 10.39], [1.55, 4.65, 11.92], [0.0, 3.1, 13.5], [1.52, 4.63, 15.03], [-0.01, 3.12, 16.75], [1.87, 4.95, 18.04], [0.0, 6.19, 7.39], [1.55, 7.74, 8.75], [0.0, 6.2, 10.39], [1.55, 7.74, 11.92], [-0.01, 6.19, 13.47], [1.52, 7.76, 15.03], [-0.03, 6.19, 16.54], [1.86, 7.44, 18.03], [0.0, 9.29, 7.39], [1.55, 10.84, 8.75], [0.0, 9.29, 10.39], [-4.64, 4.65, 11.92], [0.0, 9.28, 13.5], [1.52, 10.81, 15.05], [-0.01, 9.26, 16.75], [-4.39, 4.51, 18.27], [-3.09, 9.29, 7.39], [-1.55, 10.84, 8.75], [3.1, 3.1, 10.39], [-1.55, 10.84, 11.92], [-3.09, 9.28, 13.47], [-1.49, 10.81, 15.03], [3.09, 3.1, 16.49], [4.39, 4.9, 18.06], [3.1, 6.19, 7.39], [4.65, 7.74, 8.75], [3.1, 6.2, 10.39], [-1.55, 1.55, 11.92], [3.1, 6.19, 13.41], [-1.49, 1.58, 15.03], [3.17, 6.19, 16.22], [4.39, 7.48, 18.06], [0.43, 10.36, 32.89], [5.07, 6.24, 32.94], [2.04, 4.17, 32.52], [-1.79, 10.36, 31.51], [0.63, 10.36, 30.47], [3.91, 6.23, 29.97], [2.23, 4.17, 29.8], [1.81, 6.24, 28.19], [-6.1, 6.23, 28.08], [3.41, 4.16, 27.46], [-0.4, 10.34, 26.52], [1.98, 6.2, 25.59], [5.3, 6.19, 24.97], [3.58, 4.13, 24.86], [3.11, 6.2, 23.2], [1.45, 4.12, 23.08], [-1.4, 10.37, 22.64], [0.99, 10.37, 21.54], [3.29, 6.2, 20.5], [-5.81, 6.2, 19.92], [-1.17, 10.34, 20.2], [0.43, 2.1, 32.89], [-1.12, 4.17, 32.94], [2.04, 8.3, 32.52], [-1.79, 2.1, 31.51], [0.63, 2.1, 30.47], [-2.28, 4.17, 29.97], [2.23, 8.3, 29.8], [1.81, 10.37, 28.19], [0.09, 4.17, 28.08], [3.41, 8.29, 27.46], [-0.4, 2.08, 26.52], [1.98, 10.33, 25.59], [-0.89, 4.13, 24.97], [3.58, 8.26, 24.86], [-3.05, 4.14, 23.22], [1.45, 8.27, 23.08], [-1.4, 2.02, 22.64], [0.99, 2.03, 21.54], [-2.82, 4.04, 20.63], [0.39, 3.98, 19.99], [-1.18, 2.05, 20.2], [0.43, 6.23, 32.89], [-1.12, 8.3, 32.94], [-4.15, 6.23, 32.52], [-1.79, 6.23, 31.51], [0.63, 6.23, 30.47], [-2.28, 8.3, 29.97], [-3.96, 6.23, 29.8], [1.81, 2.11, 28.19], [0.09, 8.3, 28.08], [-2.78, 6.23, 27.46], [-0.4, 6.21, 26.52], [1.98, 2.07, 25.59], [-0.89, 8.26, 24.97], [-2.62, 6.19, 24.86], [-3.05, 8.25, 23.22], [-4.73, 6.2, 23.09], [-1.42, 6.2, 22.59], [0.98, 6.2, 21.57], [-2.82, 8.35, 20.63], [0.39, 8.42, 19.99], [-1.03, 6.2, 20.15]], "largest_force_eV_per_A": 0.051}, "run_times": ["structure search with the learned potential PET-MAD and D3 (127 atoms): 223 s on 16 vCPUs (Intel Xeon).", "r²SCAN+rVV10 relaxation of a slab in our DFT code, 5 runs (63 to 127 atoms): 106 to 369 s each on 16 vCPUs (AMD EPYC, Intel Xeon).", "r²SCAN+rVV10 single point of a slab in our DFT code, 5 runs (63 to 127 atoms): 147 to 609 s each on 16 vCPUs (AMD EPYC, Intel Xeon)."]}